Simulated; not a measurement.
{"formula": "BaHg3Sb", "space_group": "I4mm", "property": "orbital make-up of the electronic states", "method": {"name": "r²SCAN+rVV10, with Löwdin's projections of the states", "program": "our DFT code", "known_error": "In our tests on 61 crystals, our DFT code and VASP agreed within 0.05 eV on a centre and 1 point on a share nine times in ten, but another choice of orbitals often changes a share by 10 to 60% of itself, and typically moves a centre by 0.1 eV, or by 0.3 for an early metal's d and 0.7 for a metal's p."}, "notes": ["Our DFT code projects the states on free atoms' orbitals, made orthogonal by Löwdin's method, and our own script averages over energy, so counts and shares are approximate.", "A shell's centre is the mean energy of the middle 80% of its filled states, over all its element's atoms, and its marks are the means around their 10% and 90% points. Its count includes its share of the bonds, so a formally empty shell has one too.", "Energies are from the Fermi level, and states are counted down to −17 eV. A shell may have gaps between its marks, so its centre is a mean and needn't be a level. Weight in a distant band can pull a mark far out, and the centre too.", "Densities of states are of both spins, and are converged to about 5%, except beside narrow peaks and in dips. Those at the Fermi level are averaged over about 0.1 eV, so beside a steep edge they take in its tail.", "The empty d shell of Ba is projected on for the shares, and not for the counts.", "The d shell of Ba is wide enough to take in part of the neighbours' states, so its weight at the Fermi level can be too high.", "These states are calculated without spin–orbit coupling, which would split Ba 5p, Hg 5d and Sb 5p."], "caution": "Some of these results are doubtful; see the notes after them.", "structure": {"cell": {"a": 4.899, "c": 12.259}, "sites": [["Ba", "2a", 0, 0, 0], ["Hg", "2a", 0, 0, 0.3849], ["Hg", "4b", 0, 0.5, 0.2646], ["Sb", "2a", 0, 0, 0.6133]], "relaxed_in": "r²SCAN+rVV10", "starting_structure": "a calculated one from the Alexandria database"}, "values": {"filled_shells": {"Ba 5p": {"electrons_per_atom": 6.0, "centre_eV": -14.43, "lower_mark_eV": -14.5, "upper_mark_eV": -14.3}, "Hg 5d": {"electrons_per_atom": 10.0, "centre_eV": -7.67, "lower_mark_eV": -8.6, "upper_mark_eV": -6.8}, "Sb 5s": {"electrons_per_atom": 1.9, "centre_eV": -9.46, "lower_mark_eV": -10.5, "upper_mark_eV": -4.8}, "Sb 5p": {"electrons_per_atom": 4.5, "centre_eV": -2.61, "lower_mark_eV": -6.4, "upper_mark_eV": -0.9}}, "states_at_the_fermi_level_per_eV_per_atom": 0.18, "mean_states_per_eV_per_atom_in_ranges_from_the_fermi_level": {"−1.5 to 0 eV": 0.32, "−0.3 to 0 eV": 0.16, "0 to 0.3 eV": 0.23, "0 to 1.5 eV": 0.43}, "shares_at_the_fermi_level_percent": {"Ba 5d": 22, "Sb 5p": 17, "Hg 5d": 2, "Sb 5s": 2, "the rest": 57}, "states_at_the_fermi_level_per_eV_per_atom_of_its_element": {"Ba 5d": 0.2, "Hg 5d": 0.006, "Sb 5s": 0.018, "Sb 5p": 0.15}}, "ground_state": {"method": "r²SCAN+rVV10", "program": "our DFT code", "energy_above_hull_meV_per_atom": 0, "magnetic_order": "none"}, "notes_on_the_results": {"notes": ["Within 1.5 eV of the Fermi level the density of states, per eV and atom and averaged over about 0.1 eV, is highest (0.77) at +1.00 eV. Within 1.5 eV of the Fermi level it is lowest (0.15) at −0.25 eV.", "The rest of the states lies in shells that aren't named, such as most elements' outer s, or in no orbital, as between the atoms. At the Fermi level it is so large that the named shells are a poor description. Most metals' empty p shells aren't projected on, so their neighbours' counts and shares take in part of that weight.", "The remaining notes are on the crystal's structure and ground state.", "The crystal's relaxation began in space group Imm2 with 5 atoms in the primitive cell, and ended within 0.03 Å of the higher symmetry of space group I4mm."]}, "run_times": {"this_property": ["Our DFT code, r²SCAN+rVV10 single point with density of states, 2 runs (5 atoms, 8×8×8 k-mesh, 15×15×15 k-mesh for the density of states): 30 to 45 s each on 16 vCPUs (Intel Xeon).", "Of these, the runs added for the analysis of the shells (methods run: r²SCAN+rVV10) used 12 vCPU-minutes.", "Of these, the runs added for the analysis of the Fermi level (methods run: r²SCAN+rVV10) used 8.0 vCPU-minutes.", "A calculation may also rest on runs that weren't added for it."]}}